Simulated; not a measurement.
{"series": "The ions of CoClₙ(OH), in the gas", "what_changes": "the number of Cl ligands, n", "about": "These values are gathered from the members' own records, and the series may have further members that aren't given here. A pair of members is compared in the methods that have both. The methods disagree on it if two put it in opposite orders, each by more than any stated margin, and it's otherwise too close to tell if one is within that margin. Signs are counted likewise. A percentage is null where the mean size is within the margin. Agreement between methods doesn't show that they're right.", "quantities": [{"quantity": "the vertical ionisation energy, in eV", "methods_and_checks": ["Single points in PySCF, in a triple-zeta basis with diffuse functions (quadruple zeta for CCSD(T)), on ωB97X-D3(BJ) structures, with a shared spin–orbit shift and, unless the value is vertical, zero-point energy. A member may never have been made. The check that follows covers only the members that are marked as within it. On 24 measured vertical ionisation energies of transition metals' compounds (d⁰ and d¹⁰ halides and oxides, metallocenes and two carbonyls), ωB97M-V is off by a mean of 0.22 eV (2.3%), which passes the limit of 5% that was set beforehand, as do its trends."], "members": [{"member": "Co(OH)", "note": "The lowest state of Co(OH)⁺ at the neutral's structure differs from the neutral's by more than one electron's orbital, so a spectrum's first strong band may be another's. In ωB97M-V, Co(OH) is a mixture of spins (⟨S²⟩ is 2.29, against 2.00 for a pure triplet), and no energy is corrected for that.", "ωB97M-V": 8.12, "PBE0-D3(BJ)": 8.0, "r²SCAN-D4": 8.12, "B2GP-PLYP-D3(BJ)": 7.88, "CCSD(T)": 8.02}, {"member": "CoCl(OH)", "ωB97M-V": 10.35, "PBE0-D3(BJ)": 9.96, "r²SCAN-D4": 9.58, "B2GP-PLYP-D3(BJ)": 10.66, "CCSD(T)": 10.27}, {"member": "CoCl2(OH)", "ωB97M-V": 11.13, "PBE0-D3(BJ)": 10.8, "r²SCAN-D4": 10.39, "B2GP-PLYP-D3(BJ)": 11.35, "CCSD(T)": 11.07}], "agreement": {"margin": 0.05, "all methods": {"on_each_member's_sign": {"agree": 3, "disagree": 0}, "on_each_pair's_order": {"agree": 3, "disagree": 0}}, "PBE0-D3(BJ) against ωB97M-V": {"on_each_member's_sign": {"agree": 3, "disagree": 0}, "on_each_pair's_order": {"agree": 3, "disagree": 0}, "mean_difference": -0.28, "mean_absolute_difference_as_percent_of_the_mean_size": 2.8, "mean_absolute_difference_in_changes_between_members_as_percent_of_their_mean_size": 9.0}, "r²SCAN-D4 against ωB97M-V": {"on_each_member's_sign": {"agree": 3, "disagree": 0}, "on_each_pair's_order": {"agree": 3, "disagree": 0}, "mean_difference": -0.503, "mean_absolute_difference_as_percent_of_the_mean_size": 5.1, "mean_absolute_difference_in_changes_between_members_as_percent_of_their_mean_size": 25.6}, "B2GP-PLYP-D3(BJ) against ωB97M-V": {"on_each_member's_sign": {"agree": 3, "disagree": 0}, "on_each_pair's_order": {"agree": 3, "disagree": 0}, "mean_difference": 0.0967, "mean_absolute_difference_as_percent_of_the_mean_size": 2.6, "mean_absolute_difference_in_changes_between_members_as_percent_of_their_mean_size": 18.3}, "CCSD(T) against ωB97M-V": {"on_each_member's_sign": {"agree": 3, "disagree": 0}, "on_each_pair's_order": {"agree": 3, "disagree": 0}, "mean_difference": -0.08, "mean_absolute_difference_as_percent_of_the_mean_size": 0.8, "mean_absolute_difference_in_changes_between_members_as_percent_of_their_mean_size": 1.3}}}, {"quantity": "the adiabatic ionisation energy, in eV", "methods_and_checks": ["Single points in PySCF, in a triple-zeta basis with diffuse functions (quadruple zeta for CCSD(T)), on ωB97X-D3(BJ) structures, with a shared spin–orbit shift and, unless the value is vertical, zero-point energy. A member may never have been made. Each ion has the lowest form that any start reached. Other isomers weren't searched for, and may lie lower. The check that follows covers only the members that are marked as within it. On 23 measured adiabatic ionisation energies of transition metals' compounds (small oxides, carbonyls, Cp compounds and three monofluorides), ωB97M-V is off by a mean of 0.22 eV (2.9%), which passes the limit of 5% that was set beforehand, as do its trends."], "members": [{"member": "Co(OH)", "note": "In ωB97M-V, Co(OH) is a mixture of spins (⟨S²⟩ is 2.29, against 2.00 for a pure triplet), and no energy is corrected for that.", "ωB97M-V": 8.04, "PBE0-D3(BJ)": 7.94, "r²SCAN-D4": 8.06, "B2GP-PLYP-D3(BJ)": 7.81, "CCSD(T)": 7.94}, {"member": "CoCl(OH)", "ωB97M-V": 10.17, "PBE0-D3(BJ)": 9.8, "r²SCAN-D4": 9.45, "B2GP-PLYP-D3(BJ)": 10.03, "CCSD(T)": 10.0}, {"member": "CoCl2(OH)", "note": "CoCl2(OH)⁺ has 1 new Cl–O contact at a bonding distance (1.69 Å). So this value isn't comparable with an intact ion's. ωB97M-V is 0.35 eV from CCSD(T) for this value, so the main value is unsure. In r²SCAN-D4 the adiabatic ionisation energy is above the vertical one, by up to 0.91 eV in electronic energy, which a method's own lowest structures and states couldn't give. These are single points on ωB97X-D3(BJ)'s, so at least one of the two values is poor there.", "ωB97M-V": 10.35, "PBE0-D3(BJ)": 10.6, "r²SCAN-D4": 11.32, "B2GP-PLYP-D3(BJ)": 10.45, "CCSD(T)": 10.7}], "agreement": {"margin": 0.05, "all methods": {"on_each_member's_sign": {"agree": 3, "disagree": 0}, "on_each_pair's_order": {"agree": 3, "disagree": 0}}, "PBE0-D3(BJ) against ωB97M-V": {"on_each_member's_sign": {"agree": 3, "disagree": 0}, "on_each_pair's_order": {"agree": 3, "disagree": 0}, "mean_difference": -0.0733, "mean_absolute_difference_as_percent_of_the_mean_size": 2.5, "mean_absolute_difference_in_changes_between_members_as_percent_of_their_mean_size": 26.8}, "r²SCAN-D4 against ωB97M-V": {"on_each_member's_sign": {"agree": 3, "disagree": 0}, "on_each_pair's_order": {"agree": 3, "disagree": 0}, "mean_difference": 0.09, "mean_absolute_difference_as_percent_of_the_mean_size": 6.0, "mean_absolute_difference_in_changes_between_members_as_percent_of_their_mean_size": 73.2}, "B2GP-PLYP-D3(BJ) against ωB97M-V": {"on_each_member's_sign": {"agree": 3, "disagree": 0}, "on_each_pair's_order": {"agree": 3, "disagree": 0}, "mean_difference": -0.09, "mean_absolute_difference_as_percent_of_the_mean_size": 1.6, "mean_absolute_difference_in_changes_between_members_as_percent_of_their_mean_size": 14.3}, "CCSD(T) against ωB97M-V": {"on_each_member's_sign": {"agree": 3, "disagree": 0}, "on_each_pair's_order": {"agree": 3, "disagree": 0}, "mean_difference": 0.0267, "mean_absolute_difference_as_percent_of_the_mean_size": 2.2, "mean_absolute_difference_in_changes_between_members_as_percent_of_their_mean_size": 22.5}}}, {"quantity": "the adiabatic electron affinity, in eV", "methods_and_checks": ["Single points in PySCF, in a triple-zeta basis with diffuse functions (quadruple zeta for CCSD(T)), on ωB97X-D3(BJ) structures, with a shared spin–orbit shift and, unless the value is vertical, zero-point energy. A member may never have been made. Each ion has the lowest form that any start reached. Other isomers weren't searched for, and may lie lower. The check that follows covers only the members that are marked as within it. On 36 measured adiabatic electron affinities of transition metals' compounds (mostly oxides and carbonyls, with only two halides), ωB97M-V is off by a mean of 0.20 eV (9.8%), which passes the limit of 12% that was set beforehand, as do its trends."], "members": [{"member": "Co(OH)", "note": "In ωB97M-V, Co(OH) is a mixture of spins (⟨S²⟩ is 2.29, against 2.00 for a pure triplet), and no energy is corrected for that.", "ωB97M-V": 1.09, "PBE0-D3(BJ)": 1.16, "r²SCAN-D4": 1.2, "B2GP-PLYP-D3(BJ)": 1.26, "CCSD(T)": 1.27}, {"member": "CoCl(OH)", "note": "In the reference determinant of CCSD(T), CoCl(OH)⁻ is a mixture of spins (⟨S²⟩ is 2.20, against 2.00 for a pure triplet), which makes CCSD(T) and B2GP-PLYP-D3(BJ) less sure.", "ωB97M-V": 1.87, "PBE0-D3(BJ)": 1.79, "r²SCAN-D4": 1.91, "B2GP-PLYP-D3(BJ)": 1.73, "CCSD(T)": 1.86}, {"member": "CoCl2(OH)", "ωB97M-V": 3.97, "PBE0-D3(BJ)": 3.67, "r²SCAN-D4": 3.17, "B2GP-PLYP-D3(BJ)": 3.96, "CCSD(T)": 3.79}], "agreement": {"margin": 0.05, "all methods": {"on_each_member's_sign": {"agree": 3, "disagree": 0}, "on_each_pair's_order": {"agree": 3, "disagree": 0}}, "PBE0-D3(BJ) against ωB97M-V": {"on_each_member's_sign": {"agree": 3, "disagree": 0}, "on_each_pair's_order": {"agree": 3, "disagree": 0}, "mean_difference": -0.103, "mean_absolute_difference_as_percent_of_the_mean_size": 6.5, "mean_absolute_difference_in_changes_between_members_as_percent_of_their_mean_size": 12.8}, "r²SCAN-D4 against ωB97M-V": {"on_each_member's_sign": {"agree": 3, "disagree": 0}, "on_each_pair's_order": {"agree": 3, "disagree": 0}, "mean_difference": -0.217, "mean_absolute_difference_as_percent_of_the_mean_size": 13.7, "mean_absolute_difference_in_changes_between_members_as_percent_of_their_mean_size": 31.6}, "B2GP-PLYP-D3(BJ) against ωB97M-V": {"on_each_member's_sign": {"agree": 3, "disagree": 0}, "on_each_pair's_order": {"agree": 3, "disagree": 0}, "mean_difference": 0.00667, "mean_absolute_difference_as_percent_of_the_mean_size": 4.6, "mean_absolute_difference_in_changes_between_members_as_percent_of_their_mean_size": 10.8}, "CCSD(T) against ωB97M-V": {"on_each_member's_sign": {"agree": 3, "disagree": 0}, "on_each_pair's_order": {"agree": 3, "disagree": 0}, "mean_difference": -0.00333, "mean_absolute_difference_as_percent_of_the_mean_size": 5.3, "mean_absolute_difference_in_changes_between_members_as_percent_of_their_mean_size": 12.5}}}, {"quantity": "the peak of the total cross section for ionisation by electrons, in Å²", "methods_and_checks": ["The binary-encounter-Bethe (BEB) model, on PySCF's Hartree–Fock orbitals with its threshold moved to DFT's ionisation energy, or on G₀W₀'s levels from ωB97X-D3(BJ). Both have core potentials beyond Ne. On 1 measured peak cross section of a transition metal's compound, BEB on Hartree–Fock's levels is off by 0.30 Å² (2.0%), but that is too few to judge."], "members": [{"member": "Co(OH)", "note": "Hartree–Fock's electronic state is only partly like DFT's, so the sum on its levels is rougher than usual. In ωB97M-V, Co(OH) is a mixture of spins (⟨S²⟩ is 2.29, against 2.00 for a pure triplet), and no energy is corrected for that.", "BEB on Hartree–Fock's levels": 5.47, "BEB on G₀W₀'s levels": 6.65}, {"member": "CoCl(OH)", "BEB on Hartree–Fock's levels": 7.65, "BEB on G₀W₀'s levels": 8.58}, {"member": "CoCl2(OH)", "BEB on Hartree–Fock's levels": 10.1, "BEB on G₀W₀'s levels": 11.5}], "agreement": {"BEB on G₀W₀'s levels against BEB on Hartree–Fock's levels": {"on_each_member's_sign": {"agree": 3, "disagree": 0}, "on_each_pair's_order": {"agree": 3, "disagree": 0}, "mean_difference": 1.17, "mean_absolute_difference_as_percent_of_the_mean_size": 15.1, "mean_absolute_difference_in_changes_between_members_as_percent_of_their_mean_size": 10.2}}}, {"quantity": "the mean static electronic polarisability, in Å³", "methods_and_checks": ["ωB97M-V without its VV10 term, in PySCF, with all electrons in x2c-TZVPPall and diffuse functions. The polarisability is the electronic part alone, from the dipole in small static fields. The check that follows covers only the members that are marked as within it. On 16 measured polarisabilities (of hydrides, halides, three metallocenes and OsO4), ωB97M-V is off by a mean of 0.31 Å³ (3.6%), which passes the limit of 6% that was set beforehand, as do its trends."], "members": [{"member": "Co(OH)", "note": "In ωB97M-V, Co(OH) is a mixture of spins (⟨S²⟩ is 2.29, against 2.00 for a pure triplet), and no energy is corrected for that.", "ωB97M-V": 7.51}, {"member": "CoCl(OH)", "ωB97M-V": 6.82}, {"member": "CoCl2(OH)", "ωB97M-V": 10.4}]}]}